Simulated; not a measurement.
{"formula": "Bi2Se3", "space_group": "Pnma", "property": "Raman spectrum", "method": {"name": "harmonic modes at Γ, from force constants by displacements in r²SCAN+rVV10, and Born charges and Raman tensors by perturbation theory in r²SCAN, with Placzek's formula for a powder's areas at 532 nm and 300 K, off resonance", "program": "The DFT code, with our own scripts for the modes, their symmetries and their areas", "known_error": "In our tests on 40 insulators, half of 110 measured Raman lines were met within 1.4%, and nine in ten within 7%; the line of largest area was the one that is measured strongest in 8 of 10 crystals (whose spectra we took from memory), and no efficiency was set against a measured one."}, "notes": ["Strongest means of largest area. Widths aren't calculated, and a narrow line may stand taller.", "Only a few kinds of bond are examined in naming a mode's motion, so it may also stretch others.", "The vibrations are calculated without spin–orbit coupling, which can shift them with such heavy atoms.", "The remaining notes are on the crystal's structure and ground state.", "A real form can lie above another if it is made at high pressure or temperature. DFT can also misrank two forms, as r²SCAN puts rutile above anatase, and hcp Co above bcc.", "Without spin–orbit coupling, the gap in r²SCAN+rVV10 of a compound of Pb, Bi or Po can be far wider than the real one, as it is in PbTe and Bi₂Te₃.", "With spin–orbit coupling a gap in r²SCAN+rVV10 is usually too narrow, so it needn't be nearer the real one than the gap without."], "caution": "Some of these results are doubtful; see the notes after them.", "structure": {"cell": {"a": 11.963, "b": 4.121, "c": 11.541}, "sites": [["Bi", "4c", 0.0147, 0.25, 0.171], ["Bi", "4c", 0.3449, 0.25, 0.9614], ["Se", "4c", 0.0534, 0.25, 0.633], ["Se", "4c", 0.2161, 0.25, 0.3027], ["Se", "4c", 0.3745, 0.25, 0.5531]], "relaxed_in": "r²SCAN+rVV10", "starting_structure": "a measured one from the Crystallography Open Database"}, "values": {"lines_allowed_by_symmetry": 30, "strongest_line_cm-1": 164, "strongest_line_percent_of_area": 55, "strongest_line_efficiency_1e-9_per_cm_per_sr": 74000, "total_efficiency_1e-9_per_cm_per_sr": 140000, "lines": [{"frequency_cm-1": 32, "symmetry": "B2g", "area_percent_of_strongest": null, "kinetic_energy_and_motion": "Bi 83%, Se 17%"}, {"frequency_cm-1": 34, "symmetry": "B1g", "area_percent_of_strongest": null, "kinetic_energy_and_motion": "Bi 91%"}, {"frequency_cm-1": 36, "symmetry": "Ag", "area_percent_of_strongest": null, "kinetic_energy_and_motion": "Bi 89%"}, {"frequency_cm-1": 37, "symmetry": "B3g", "area_percent_of_strongest": null, "kinetic_energy_and_motion": "Bi 90%"}, {"frequency_cm-1": 47, "symmetry": "B1g", "area_percent_of_strongest": null, "kinetic_energy_and_motion": "Bi 86%"}, {"frequency_cm-1": 48, "symmetry": "B3g", "area_percent_of_strongest": null, "kinetic_energy_and_motion": "Bi 88%"}, {"frequency_cm-1": 50, "symmetry": "Ag", "area_percent_of_strongest": null, "kinetic_energy_and_motion": "Bi 83%, Se 17%"}, {"frequency_cm-1": 62, "symmetry": "Ag", "area_percent_of_strongest": 2, "kinetic_energy_and_motion": "Bi 74%, Se 26%"}, {"frequency_cm-1": 67, "symmetry": "B2g", "area_percent_of_strongest": 2, "kinetic_energy_and_motion": "Bi 69%, Se 31%"}, {"frequency_cm-1": 69, "symmetry": "B2g", "area_percent_of_strongest": "<1", "kinetic_energy_and_motion": "Bi 76%, Se 24%"}, {"frequency_cm-1": 85, "symmetry": "B2g", "area_percent_of_strongest": "<1", "kinetic_energy_and_motion": "Bi 72%, Se 28%"}, {"frequency_cm-1": 88, "symmetry": "Ag", "area_percent_of_strongest": 7, "kinetic_energy_and_motion": "Bi 71%, Se 29%"}, {"frequency_cm-1": 104, "symmetry": "B1g", "area_percent_of_strongest": "<1", "kinetic_energy_and_motion": "Se 96%; stretches Bi–Se"}, {"frequency_cm-1": 107, "symmetry": "B3g", "area_percent_of_strongest": 2, "kinetic_energy_and_motion": "Se 96%; stretches Bi–Se"}, {"frequency_cm-1": 115, "symmetry": "Ag", "area_percent_of_strongest": 3, "kinetic_energy_and_motion": "Se 89%; stretches Bi–Se"}, {"frequency_cm-1": 117, "symmetry": "B2g", "area_percent_of_strongest": "<1", "kinetic_energy_and_motion": "Se 80%, Bi 20%; stretches Bi–Se"}, {"frequency_cm-1": 121, "symmetry": "B2g", "area_percent_of_strongest": "<1", "kinetic_energy_and_motion": "Se 90%; stretches Bi–Se"}, {"frequency_cm-1": 121, "symmetry": "Ag", "area_percent_of_strongest": 14, "kinetic_energy_and_motion": "Se 92%; stretches Bi–Se"}, {"frequency_cm-1": 129, "symmetry": "B3g", "area_percent_of_strongest": 22, "kinetic_energy_and_motion": "Se 87%; stretches Bi–Se"}, {"frequency_cm-1": 132, "symmetry": "B1g", "area_percent_of_strongest": 1, "kinetic_energy_and_motion": "Se 87%; stretches Bi–Se"}, {"frequency_cm-1": 140, "symmetry": "B1g", "area_percent_of_strongest": 3, "kinetic_energy_and_motion": "Se 95%; stretches Bi–Se"}, {"frequency_cm-1": 141, "symmetry": "B3g", "area_percent_of_strongest": "<1", "kinetic_energy_and_motion": "Se 94%; stretches Bi–Se"}, {"frequency_cm-1": 144, "symmetry": "Ag", "area_percent_of_strongest": 5, "kinetic_energy_and_motion": "Se 88%; stretches Bi–Se"}, {"frequency_cm-1": 157, "symmetry": "B2g", "area_percent_of_strongest": 6, "kinetic_energy_and_motion": "Se 86%"}, {"frequency_cm-1": 162, "symmetry": "B2g", "area_percent_of_strongest": "<1", "kinetic_energy_and_motion": "Se 90%; stretches Bi–Se"}, {"frequency_cm-1": 164, "symmetry": "Ag", "area_percent_of_strongest": 100, "kinetic_energy_and_motion": "Se 84%, Bi 16%; stretches Bi–Se"}, {"frequency_cm-1": 168, "symmetry": "Ag", "area_percent_of_strongest": "<1", "kinetic_energy_and_motion": "Se 84%, Bi 16%; stretches Bi–Se"}, {"frequency_cm-1": 178, "symmetry": "B2g", "area_percent_of_strongest": "<1", "kinetic_energy_and_motion": "Se 79%, Bi 21%; stretches Bi–Se"}, {"frequency_cm-1": 179, "symmetry": "B2g", "area_percent_of_strongest": 8, "kinetic_energy_and_motion": "Se 75%, Bi 25%; stretches Bi–Se"}, {"frequency_cm-1": 180, "symmetry": "Ag", "area_percent_of_strongest": 3, "kinetic_energy_and_motion": "Se 78%, Bi 22%; stretches Bi–Se"}], "optical_modes_by_where_symmetry_allows_them": {"Raman": "10Ag + 5B1g + 10B2g + 5B3g", "infrared": "9B1u + 4B2u + 9B3u", "neither Raman nor infrared": "5Au"}, "mean_electronic_permittivity": 15.14}, "measured": ["Measured on Bi2Se3 (R-3m): electronic permittivity 25.6 (in the basal plane, infrared reflectivity).", "Measured on Bi2Se3 (R-3m): electronic permittivity 29 (single crystal, in the basal plane, infrared optics)."], "ground_state": {"method": "r²SCAN+rVV10", "program": "dft", "energy_above_hull_meV_per_atom": 11, "magnetic_order": "none"}, "notes_on_the_results": {"notes": ["Its lines under 50 cm⁻¹ aren't counted among the strongest, in the shares or in the efficiencies. They lie close to the laser's own line, and their areas go nearly as the inverse square of an unsure frequency. As calculated, and in percent of the strongest line above 50 cm⁻¹, those areas are under 1 at 32, under 1 at 34, 7 at 36, 26 at 37, under 1 at 47, 12 at 48 and 20 at 50 cm⁻¹.", "In the vibration at 164 cm⁻¹, with the largest move of an atom taken as 0.1 Å, the first-order changes of length include −0.04 to +0.10 Å for Bi–Se (2.72 to 3.17 Å long, and changing most at 2.72).", "For the three strongest lines above 50 cm⁻¹, the sites with at least 15% of the kinetic energy are: Se3 (38%), Se1 (26%) and Se2 (20%) in the Ag line at 164 cm⁻¹; Se2 (63%) and Se3 (24%) in the B3g line at 129 cm⁻¹; Se1 (47%), Se3 (25%) and Se2 (20%) in the Ag line at 121 cm⁻¹. An element's sites are numbered in the structure's order.", "With a least direct gap of only 1.27 eV in r²SCAN+rVV10, the Raman strengths are rough, and in our test a gap of 1.2 eV gave ZnO the wrong strongest line. They grow fast as a gap narrows, so any error in the gap shows in them, and a laser of 2.33 eV that is near the real gap, or above it, gives other strengths, by resonance.", "The lowest frequency is too near zero to tell whether the crystal would distort, since for such a vibration a real one under 20 cm⁻¹ can't be told from an imaginary one.", "A separate calculation of its harmonic spectrum, by frozen waves, found no imaginary mode at its own wavevectors.", "The remaining notes are on the crystal's structure and ground state.", "The crystal lies 11 meV per atom above another structure of this formula, a measured one (COD 9011965) in space group R-3m.", "The ground state's band edges weren't searched for again with spin–orbit coupling, so its gap with that may be too wide."]}, "run_times": {"this_property": ["r²SCAN+rVV10 finite-difference Γ-point phonons with their ground state (20 atoms, 40 k-points): 3.9 min on 16 vCPUs (AMD EPYC).", "r²SCAN DFPT permittivity and Born charges with their ground state (20 atoms, 40 k-points, further k-points of its own for the field's response): 2.7 min on 16 vCPUs (AMD EPYC).", "r²SCAN DFPT Raman tensors and χ⁽²⁾ with their ground state (20 atoms, 24 k-points, 300-point k-mesh for the density and further k-points of its own for the field's response): 30 min on 16 vCPUs (AMD EPYC).", "Together these used 9.8 vCPU-hours."]}}